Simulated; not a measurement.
{"material": "amorphous SiO₂/largely crystalline HfO₂ with an oxide layer of 50% Ba and 50% Pa", "family": "dipole layers between amorphous silica and largely crystalline hafnia", "design": {"dopant": "Ba", "codopant": "Pa", "share": 50}, "added_cations_1e14_per_cm2": {"Ba": 3.63, "Pa": 3.63}, "method": "Learned potentials made this structure. NEP89 quenched the two films, and PET-MAD relaxed them, and then, with every mass set to 25 u, melted the middle of the stack at 5000 K, held it at 3200 K for 4.5 ps, cooled it to 1400 K in 9 ps and then to 100 K, and relaxed it. r²SCAN at 500 eV (PAW, Γ point, dipole correction) then relaxed it for up to 12 steps, towards 0.12 eV/Å. Atoms tagged 0 stayed where the potentials put them, and those tagged 2 moved as one body. The undoped stacks' and crystalline oxides' values were calculated beforehand in the DFT code, with the same PAW files. A threshold shift is the vacuum step of a blank, which is the same stack with a layer of HfO₂, less this stack's.", "check_against_measurements": "This method missed its check: for six elements, differences between mean shifts were 0.32 V off, where 0.25 was allowed and predicting no change gives 0.44. That supports a large change's direction, and not its size. The other quantities are unchecked. No measured shift was compared for Ba. No measured shift was compared for Pa.", "limits": "There is no silicon channel, gate metal or fixed charge, and the layer was put at the interface by hand. The potentials have no explicit long-range electrostatics. PET-MAD's energies favour large dipoles more than r²SCAN's do, so it probably exaggerates differences between layers. The slab's free faces can set its gap. The melt's height is fixed by an assumed volume for each oxide, which the added thickness mostly repeats.", "note": "This is one small glass. Its step scatters from glass to glass by 0.6 to 1.2 V, depending on the layer, so only the mean of many is a prediction. A state's shares are as the DFT code divides it among the atoms, and another division would give other shares.", "zero_of_the_shifts": "The blank only adds HfO₂ to HfO₂, which should shift nothing, yet its vacuum step lies 0.26 ± 0.05 V from that of the stack with no layer, for an unknown cause. So the zero of these shifts is unsure by about that much, and those from the blank were mostly more negative than the measured ones.", "threshold_shift_of_all_cells_V": {"mean": -0.665, "standard_error": 0.073, "cells": 128, "mean_from_the_stack_with_no_layer": -0.401}, "r2SCAN": {"vacuum_step_hafnia_less_silica_eV": 0.362, "slab_gap_eV": 1.743, "highest_filled_state_shares": {"Si": 0.0, "O": 0.95, "Hf": 0.05, "Ba": 0.0, "Pa": 0.0}, "lowest_empty_state_shares": {"Si": 0.0, "O": 0.09, "Hf": 0.0, "Ba": 0.0, "Pa": 0.9}, "threshold_shift_V": -2.667, "largest_force_left_eV_per_angstrom": 0.092, "dopants": {"Ba": {"effective_coordination_number": 6.13, "oxygen_bond_angstrom": 2.771, "share_of_its_oxygens_on_Si": 0.7, "share_of_its_oxygens_on_Hf": 0.56}, "Pa": {"effective_coordination_number": 5.5, "oxygen_bond_angstrom": 2.191, "share_of_its_oxygens_on_Si": 0.32, "share_of_its_oxygens_on_Hf": 0.64}}, "Si_O_Si_bridges": 39, "oxygens_on_one_Si": 18, "O_O_bonds": 0}, "structure_from_the_learned_potentials": {"cell_angstrom": [10.5, 10.5, 30.0], "elements": "Si O Si Si Si O O Si O O Si O O O O O Si O Si O O O O Si O Si Si O O O O Si O O O Si Si Si O O O Si Si Si Si O Si O O O O O O Si O O Si O O O O O O O O O Si O O Si O O Hf Hf O O O O Hf O Hf O O O O O O O Hf O O O O Hf Hf O O O Hf Hf O O Hf Hf O O O Hf O O O O O O O Hf Hf O Hf O O O O O O O O Hf O Hf O Hf Hf O O Hf O Hf O Hf O Hf Hf O O Ba O Pa Ba Ba O Pa O O Pa O O O Pa O O O Ba O O O", "tags": "0001010000011000011101010110001101000011101101101010110000110100111010112122212111221112112122221221222122112211222122111122111212112112212211111111111111111111111111", "positions_angstrom": [[4.517, 4.554, 6.308], [3.075, 4.313, 7.001], [4.161, 9.939, 6.325], [7.021, 7.596, 12.179], [8.043, 7.101, 6.39], [4.165, 0.567, 10.368], [4.951, 3.144, 5.651], [3.866, 0.668, 8.806], [1.1, 3.578, 8.668], [8.564, 9.489, 8.756], [5.426, 1.963, 6.668], [8.219, 10.483, 11.211], [8.243, 0.114, 13.876], [9.339, 2.092, 8.396], [1.422, 2.11, 6.56], [8.844, 5.83, 5.794], [1.598, 0.598, 7.141], [5.65, 9.543, 14.584], [3.05, 0.162, 11.49], [7.79, 7.918, 10.792], [9.036, 8.365, 6.452], [3.812, 7.661, 13.921], [6.899, 2.22, 7.234], [9.762, 5.113, 14.19], [2.257, 0.732, 8.62], [6.032, 4.954, 11.067], [8.715, 9.179, 10.358], [7.51, 6.721, 7.888], [4.508, 1.939, 8.022], [8.569, 0.456, 6.499], [3.87, 10.093, 12.798], [1.032, 8.492, 11.665], [5.689, 4.797, 7.415], [3.718, 9.881, 17.258], [2.621, 10.382, 6.105], [6.006, 6.187, 8.187], [9.541, 4.578, 6.509], [8.461, 1.982, 7.015], [5.622, 8.413, 12.13], [0.839, 9.067, 13.173], [1.588, 7.005, 12.015], [9.264, 9.726, 7.289], [2.032, 4.154, 14.879], [4.759, 8.857, 13.428], [1.624, 3.633, 7.115], [9.114, 4.864, 12.69], [7.738, 0.839, 12.531], [5.227, 0.574, 5.853], [5.758, 5.879, 9.744], [0.638, 4.596, 6.25], [8.612, 4.805, 15.266], [5.017, 7.252, 7.466], [10.22, 8.705, 10.722], [2.502, 10.229, 16.288], [9.304, 4.631, 8.143], [4.519, 5.859, 5.317], [5.155, 7.275, 5.84], [0.322, 10.137, 7.334], [6.558, 6.018, 12.213], [2.125, 9.479, 10.929], [6.736, 7.377, 5.456], [0.583, 4.048, 14.07], [4.384, 8.617, 5.418], [4.37, 9.854, 7.964], [7.353, 3.99, 10.85], [9.936, 3.567, 10.619], [8.686, 3.678, 11.701], [8.979, 3.137, 5.993], [2.476, 5.675, 15.151], [10.008, 3.449, 9.028], [5.769, 2.633, 15.147], [8.469, 10.028, 19.104], [3.669, 2.946, 23.163], [1.663, 6.919, 20.547], [8.912, 1.535, 22.678], [3.671, 1.574, 24.637], [1.922, 4.064, 22.861], [3.091, 0.005, 19.957], [0.17, 2.95, 23.158], [7.472, 3.022, 21.095], [5.65, 2.682, 20.426], [0.047, 2.706, 21.047], [5.417, 1.536, 22.677], [3.667, 6.834, 24.608], [3.187, 3.509, 13.904], [0.027, 8.119, 20.977], [3.013, 0.752, 15.107], [1.924, 9.321, 22.849], [5.502, 6.719, 20.215], [6.764, 4.336, 17.111], [7.169, 4.395, 24.682], [7.061, 6.657, 18.859], [3.666, 4.392, 24.683], [0.172, 8.204, 23.129], [5.417, 5.542, 24.247], [8.918, 4.061, 22.866], [7.258, 7.318, 16.16], [3.675, 9.63, 24.667], [8.922, 0.28, 24.255], [0.325, 2.502, 17.25], [5.417, 4.062, 22.871], [0.171, 4.394, 24.676], [7.172, 8.201, 23.133], [0.145, 4.248, 19.678], [0.168, 6.834, 24.601], [5.415, 6.789, 22.655], [0.205, 0.329, 20.01], [8.906, 6.798, 20.54], [5.426, 9.319, 22.852], [1.922, 6.794, 22.651], [1.5, 2.651, 18.915], [9.624, 7.344, 18.595], [7.166, 1.576, 24.639], [0.174, 9.632, 24.667], [0.171, 1.575, 24.628], [8.858, 1.361, 20.471], [3.673, 8.202, 23.131], [7.166, 6.834, 24.61], [7.648, 9.111, 15.252], [3.579, 7.741, 20.939], [5.853, 1.989, 18.451], [7.186, 7.69, 21.103], [8.913, 6.79, 22.652], [7.176, 9.631, 24.673], [3.648, 2.638, 20.974], [1.853, 5.323, 19.408], [7.061, 0.218, 16.714], [1.921, 5.542, 24.24], [10.444, 6.542, 14.436], [7.167, 2.948, 23.164], [9.337, 2.05, 15.926], [3.61, 8.823, 18.96], [8.919, 5.542, 24.242], [9.05, 2.204, 18.596], [4.229, 6.86, 18.614], [5.424, 0.28, 24.256], [1.925, 1.538, 22.676], [6.544, 10.419, 18.746], [8.922, 9.319, 22.85], [1.925, 0.28, 24.253], [5.566, 8.914, 19.379], [1.958, 1.444, 20.52], [1.732, 7.47, 14.26], [1.647, 8.221, 18.85], [1.198, 0.497, 16.997], [3.676, 4.46, 18.029], [6.844, 0.792, 20.474], [4.478, 1.689, 13.843], [0.305, 0.914, 14.011], [2.285, 4.323, 11.446], [4.765, 4.182, 11.603], [7.398, 2.375, 16.738], [2.465, 1.511, 12.143], [8.757, 5.003, 19.533], [8.322, 5.898, 17.45], [0.095, 5.64, 21.097], [1.841, 8.864, 15.694], [5.377, 4.688, 20.057], [10.341, 9.37, 18.287], [10.27, 4.407, 17.572], [1.898, 3.2, 16.162], [7.746, 7.886, 13.57], [5.738, 5.67, 14.76], [6.18, 1.28, 12.585], [9.368, 9.234, 16.412], [8.638, 2.242, 12.457]]}, "structure_after_r2SCAN": {"cell_angstrom": [10.5, 10.5, 30.0], "elements": "Si O Si Si Si O O Si O O Si O O O O O Si O Si O O O O Si O Si Si O O O O Si O O O Si Si Si O O O Si Si Si Si O Si O O O O O O Si O O Si O O O O O O O O O Si O O Si O O Hf Hf O O O O Hf O Hf O O O O O O O Hf O O O O Hf Hf O O O Hf Hf O O Hf Hf O O O Hf O O O O O O O Hf Hf O Hf O O O O O O O O Hf O Hf O Hf Hf O O Hf O Hf O Hf O Hf Hf O O Ba O Pa Ba Ba O Pa O O Pa O O O Pa O O O Ba O O O", "tags": "0001010000011000011101010110001101000011101101101010110000110100111010112122212111221112112122221221222122112211222122111122111212112112212211111111111111111111111111", "positions_angstrom": [[4.517, 4.554, 6.308], [3.075, 4.313, 7.001], [4.161, 9.939, 6.325], [6.949, 7.781, 12.208], [8.043, 7.101, 6.39], [4.187, 0.618, 10.357], [4.951, 3.144, 5.651], [3.866, 0.668, 8.806], [1.1, 3.578, 8.668], [8.564, 9.489, 8.756], [5.426, 1.963, 6.668], [8.169, 10.652, 11.161], [8.19, 0.271, 13.834], [9.339, 2.092, 8.396], [1.422, 2.11, 6.56], [8.844, 5.83, 5.794], [1.598, 0.598, 7.141], [5.559, 9.846, 14.562], [3.024, 0.336, 11.469], [7.746, 8.061, 10.83], [9.036, 8.365, 6.452], [3.803, 7.857, 13.924], [6.899, 2.22, 7.234], [9.685, 5.401, 14.138], [2.257, 0.732, 8.62], [5.997, 5.086, 11.111], [8.675, 9.306, 10.379], [7.51, 6.721, 7.888], [4.508, 1.939, 8.022], [8.569, 0.456, 6.499], [3.77, 10.282, 12.815], [1.007, 8.694, 11.671], [5.689, 4.797, 7.415], [3.594, 10.205, 17.315], [2.621, 10.382, 6.105], [6.006, 6.187, 8.187], [9.541, 4.578, 6.509], [8.461, 1.982, 7.015], [5.575, 8.642, 12.128], [0.831, 9.305, 13.158], [1.604, 7.225, 12.016], [9.264, 9.726, 7.289], [1.916, 4.386, 14.889], [4.714, 9.084, 13.431], [1.624, 3.633, 7.115], [9.091, 5.068, 12.623], [7.684, 1.003, 12.495], [5.227, 0.574, 5.853], [5.7, 5.933, 9.739], [0.638, 4.596, 6.25], [8.508, 5.184, 15.197], [5.017, 7.252, 7.466], [10.185, 8.859, 10.742], [2.409, 10.53, 16.295], [9.304, 4.631, 8.143], [4.519, 5.859, 5.317], [5.155, 7.275, 5.84], [0.322, 10.137, 7.334], [6.478, 6.206, 12.212], [2.071, 9.684, 10.9], [6.736, 7.377, 5.456], [0.494, 4.31, 14.05], [4.384, 8.617, 5.418], [4.37, 9.854, 7.964], [7.323, 4.146, 10.861], [9.908, 3.642, 10.607], [8.667, 3.836, 11.693], [8.979, 3.137, 5.993], [2.403, 5.897, 15.172], [10.008, 3.449, 9.028], [5.658, 2.808, 15.068], [8.233, 10.224, 19.168], [3.399, 3.215, 23.152], [1.412, 7.183, 20.549], [8.642, 1.804, 22.667], [3.401, 1.843, 24.626], [1.652, 4.333, 22.85], [2.791, 0.244, 19.973], [-0.1, 3.218, 23.147], [7.223, 3.272, 21.065], [5.396, 2.925, 20.422], [-0.229, 2.975, 21.027], [5.148, 1.804, 22.666], [3.397, 7.102, 24.597], [3.073, 3.728, 13.93], [-0.238, 8.407, 20.918], [2.965, 1.04, 15.111], [1.654, 9.59, 22.838], [5.257, 6.966, 20.214], [6.623, 4.575, 17.027], [6.9, 4.663, 24.67], [6.795, 6.858, 18.81], [3.396, 4.66, 24.672], [-0.097, 8.473, 23.118], [5.148, 5.811, 24.236], [8.648, 4.33, 22.855], [7.055, 7.596, 16.169], [3.405, 9.899, 24.656], [8.652, 0.548, 24.244], [0.132, 2.75, 17.249], [5.147, 4.331, 22.86], [-0.098, 4.663, 24.665], [6.902, 8.469, 23.122], [-0.08, 4.52, 19.686], [-0.101, 7.103, 24.59], [5.145, 7.058, 22.644], [-0.055, 0.621, 19.999], [8.656, 7.064, 20.54], [5.157, 9.587, 22.841], [1.652, 7.062, 22.64], [1.262, 2.918, 18.922], [9.356, 7.624, 18.579], [6.897, 1.845, 24.628], [-0.096, 9.9, 24.656], [-0.098, 1.844, 24.617], [8.578, 1.623, 20.501], [3.404, 8.47, 23.12], [6.897, 7.103, 24.599], [7.529, 9.354, 15.291], [3.317, 8.015, 20.928], [5.669, 2.232, 18.433], [6.933, 7.936, 21.075], [8.644, 7.059, 22.641], [6.906, 9.9, 24.661], [3.386, 2.906, 20.944], [1.61, 5.6, 19.403], [6.886, 0.448, 16.728], [1.651, 5.811, 24.229], [10.424, 6.813, 14.336], [6.897, 3.217, 23.153], [9.14, 2.328, 15.91], [3.374, 9.079, 18.973], [8.649, 5.811, 24.231], [8.77, 2.392, 18.548], [3.976, 7.119, 18.625], [5.155, 0.549, 24.245], [1.655, 1.806, 22.665], [6.325, 10.634, 18.761], [8.652, 9.588, 22.839], [1.655, 0.549, 24.242], [5.323, 9.161, 19.406], [1.716, 1.717, 20.538], [1.718, 7.719, 14.27], [1.414, 8.475, 18.822], [1.054, 0.742, 16.956], [3.442, 4.722, 18.036], [6.575, 1.034, 20.474], [4.38, 1.927, 13.763], [0.184, 1.095, 14.107], [2.242, 4.59, 11.484], [4.751, 4.31, 11.705], [7.214, 2.581, 16.774], [2.525, 1.747, 12.071], [8.545, 5.286, 19.499], [8.123, 6.164, 17.439], [-0.155, 5.913, 21.104], [1.834, 9.145, 15.65], [5.135, 4.934, 20.053], [10.127, 9.629, 18.394], [10.041, 4.627, 17.568], [1.714, 3.45, 16.172], [7.637, 8.068, 13.612], [5.61, 5.838, 14.74], [6.126, 1.439, 12.547], [9.223, 9.518, 16.435], [8.594, 2.406, 12.452]]}, "run_times": ["melt and quench of 2 cells with the learned potential PET-MAD, 64 runs (166 atoms): 2,533 to 7,048 s each on 4 vCPUs (AMD EPYC, Intel Xeon).", "r²SCAN relaxation, 128 runs (166 atoms): 292 to 1,799 s each on 16 vCPUs (AMD EPYC, Intel Xeon).", "HSE06 single point, 4 runs (166 atoms): 450 to 884 s each on 16 vCPUs (AMD EPYC, Intel Xeon)."]}